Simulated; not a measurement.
{"formula": "NpZrO3", "space_group": "Pmc2_1", "property": "Mössbauer parameters", "of": {"nucleus": "237Np"}, "method": {"name": "r²SCAN", "program": "dft", "known_error": "In our tests its isomer shifts missed 6 measured ones by 6 mm/s on average, of a range of 92."}, "notes": ["The parameters are for atoms at rest. They are calculated with harder PAW data than usual. Velocities are for the γ ray of 59.54 keV. They are calculated without the U, on the structure and in the magnetic order that r²SCAN+U gave. The coupling is eQVzz, for the ground level's tabulated quadrupole moment Q of +3886 mb (Stone, IAEA, INDC(NDS)-0833, 2021). A site's number counts its element's sites in the structure's order.", "The isomer shift is against NpAl₂, from the density at the nucleus by a straight line that is fitted to the measured shifts of 6 sites. So few sites, of which only one is in a metal, make the known error itself unsure. The one of Np(VI) was missed by 16 mm/s when it was left out of the fit. We haven't compared this nucleus's calculated couplings with measured ones.", "Spin–orbit coupling is left out, which can move the gradients at and beside Np. In our tests it moved some heavy elements' by next to nothing, and Bi's in Bi₂Se₃ by over half.", "The gradients are those of the magnetic state, whose order, uneven filling of the orbitals or slight distortion can give a site a gradient or an asymmetry that the structure's symmetry forbids.", "The remaining notes are on the crystal's structure and ground state.", "The ground state's moments on neptunium are the spins alone, without the orbital moments that spin–orbit coupling brings. The real moments on neptunium, and their order, may be quite different, and in many such metals they vanish.", "r²SCAN+U can choose the wrong magnetic order, or give one to a crystal that really has none."], "caution": "The crystal's structure or ground state is in some doubt; see the notes after the results.", "values": {"sites": {"Np1": {"isomer_shift_mm_per_s": 22, "quadrupole_coupling_mm_per_s": null}, "Np2": {"isomer_shift_mm_per_s": 28, "quadrupole_coupling_mm_per_s": null}}, "mean_isomer_shift_mm_per_s": 25}, "structure": {"cell": {"a": 7.771, "b": 5.74, "c": 6.025}, "sites": [["Np", "2a", 0, 0.2024, 0], ["Np", "2b", 0.5, 0.2332, 0.1111], ["Zr", "4c", 0.225, 0.2675, 0.5527], ["O", "2a", 0, 0.4465, 0.6683], ["O", "2b", 0.5, 0.1635, 0.5118], ["O", "4c", 0.2172, 0.0516, 0.2454], ["O", "4c", 0.2966, 0.4288, 0.8738]], "relaxed_in": "r²SCAN+U (U = 1 eV on Np)", "starting_structure": "a calculated one from the Open Quantum Materials Database"}, "ground_state": {"method": "r²SCAN+U", "program": "dft", "energy_above_hull_meV_per_atom": 83, "magnetic_order": "ferrimagnetic"}, "notes_on_the_results": {"notes": ["At Np1 the calculation gives a quadrupole coupling eQVzz of −68.52 mm/s, from Vzz = −35.0 and η = 0.29 to 0.30, with Vzz in 10²¹ V/m².", "At Np2 the calculation gives a quadrupole coupling eQVzz of +75.25 mm/s, from Vzz = +38.5 at 28° to its shortest bond (to O) and η = 0.80 to 0.83, with Vzz in 10²¹ V/m².", "No quadrupole coupling is given as a value, since the f shell may be partly filled, and this calculation can't be relied on for which of its orbitals are filled.", "No hyperfine field is given, since at Np it usually comes mostly from the 5f electrons' orbital moment, which needs spin–orbit coupling.", "The remaining notes are on the crystal's structure and ground state.", "The crystal's relaxation moved far from the starting structure.", "The crystal's relaxation began in space group Pnma with 20 atoms in the primitive cell, and didn't keep that symmetry.", "Against the structure on which the magnetic orders were first compared, the lowest one's relaxation shifts atoms by up to 0.36 Å.", "The electrons with a U may settle in several states, and this is the lowest that a search found in this cell. An order of f orbitals can distort a crystal far more here than it really does.", "The crystal comes out as a metal with its U, which suits insulators: a U favours moments, and an order of charges or orbitals that would open a gap can be missed."]}, "run_times": {"this_property": ["r²SCAN single point (20 atoms, 36 k-points, spin-polarised): 3.0 min on 4 vCPUs (Intel Xeon).", "r²SCAN single point, 2 runs (20 atoms, spin-polarised): 2.8 min (144 k-points) and 5.5 min (320 k-points) on 16 vCPUs (Intel Xeon).", "r²SCAN single point with electric field gradients, 2 runs (20 atoms, spin-polarised, 800 eV cutoff): 3.3 min (320 k-points) and 16 min (672 k-points) on 16 vCPUs.", "Together these used 7.5 vCPU-hours."]}}